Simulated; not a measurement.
{"formula": "Tl3InV2F9", "space_group": "C2/m", "property": "altermagnetism and spin splitting", "method": {"name": "r²SCAN+U (U = 1 eV on V)", "program": "dft", "known_error": "Its classing of a given order agreed with a second analysis for all 137 antiferromagnets in our tests, so it is as sure as the calculated order and structure."}, "notes": ["These values belong to the calculated collinear order, which may well not be the real one, and another order would have others.", "The values leave out spin–orbit coupling.", "The remaining notes are on the crystal's structure and ground state.", "r²SCAN+U can choose the wrong magnetic order, or give one to a crystal that really has none.", "With a U, an order of the d orbitals can distort a crystal far more than it really does."], "caution": "The crystal's structure or ground state is in some doubt; see the notes after the results.", "values": {"is_altermagnet": false, "largest_spin_moment_within_a_sphere_μB": 1.86}, "structure": {"cell": {"a": 10.489, "b": 5.921, "c": 8.064, "beta": 90.25}, "sites": [["Tl", "2a", 0, 0, 0], ["Tl", "4i", 0.3326, 0, 0.3241], ["In", "2c", 0, 0, 0.5], ["V", "4i", 0.3307, 0, 0.86], ["F", "2b", 0, 0.5, 0], ["F", "4e", 0.25, 0.25, 0], ["F", "4i", 0.1733, 0, 0.7219], ["F", "8j", 0.0974, 0.2649, 0.2805]], "relaxed_in": "r²SCAN+U (U = 1 eV on V)", "starting_structure": "a calculated one from the Alexandria database"}, "ground_state": {"method": "r²SCAN+U", "program": "dft", "energy_above_hull_meV_per_atom": 64, "magnetic_order": "antiferromagnetic"}, "notes_on_the_results": {"notes": ["In the calculated order, spins are parallel out to 4.09 Å, and opposed in all of the V–V pairs at 4.20 Å and in none at 5.92 Å. The real crystal's pattern can be another.", "It isn't an altermagnet, since a translation takes one spin's atoms to the other's, which makes the two spins' bands the same at every k-point. None of the orders that were searched is one.", "The remaining notes are on the crystal's structure and ground state.", "The crystal's relaxation began in space group P-3m1 with 15 atoms in the primitive cell, and didn't keep that symmetry.", "The ground state's Fermi level lies about 0.3 eV above a gap of about 0.4 eV, with 2 electrons between them for every 30 atoms, and about 0.2 eV below a gap of about 0.8 eV, with 2 holes between them for every 30 atoms.", "The crystal comes out as a metal with its U, which suits insulators: a U favours moments, and an order of charges or orbitals that would open a gap can be missed."]}}